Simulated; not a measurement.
{"material": "A free film of monoclinic (P2₁/c) ZrO2 with (110) faces, 8 layers of cations thick, at its crystal's own lattice, with 2 × (O replaced by 2 F) on each face of the cell", "series": ["A free film of monoclinic (P2₁/c) ZrO2 with (110) faces, 8 layers of cations thick, at its crystal's own lattice, with both faces ended alike. What changes is the ending.", "A free film of a compound in the phase monoclinic (P2₁/c) with (110) faces, 8 layers of cations thick, at its crystal's own lattice, with 2 × (O replaced by 2 F) on each face of the cell. What changes is the compound.", "A free film of ZrO2 with faces that come from the fluorite cube's {110}, 8 layers of cations thick, at its crystal's own lattice, with 2 × (O replaced by 2 F) on each face of the cell. What changes is the phase and its face.", "A free film of monoclinic (P2₁/c) ZrO2 with (110) faces, 8 layers of cations thick, at its crystal's own lattice, with n × (O replaced by 2 F) on each face of the cell. What changes is the number n."], "method": "Plane-wave PAW DFT in VASP 6.6.1, with static nuclei and a 600 eV cutoff, on a neutral periodic film of Zr16O28F8 with 14 Å of vacuum and a dipole correction. It was cut from the crystal's r²SCAN+rVV10 structure (indexed on a cell of 5.130, 5.234 and 5.291 Å at 90.0°, 99.1° and 90.0°), with a face of 5.291 × 7.328 Å at 96.4°. Energies are on a 2×1 k-mesh that is shifted off Γ. Levels are on a 2×2 one with Γ, which can miss a band's edge, and so are HSE06's energies, as differences from r²SCAN+rVV10's. One-shot HSE06 is HSE06's energy and levels on r²SCAN+rVV10's orbitals, without self-consistency. There is no vibrational energy, substrate or electrode. The learned potential PET-MAD, with an electrostatic term of ours, relaxed 519 arrangements of a face on 1 cut of the crystal, with the inside held, and then 45 whole films. With its steps, r²SCAN+rVV10 relaxed 3 structures, and this is the lowest that keeps the phase. The others ended +0.13 and +0.26 eV from it. No larger cell was searched, and no other phase unless the film fell into it. Every atom was free, with no symmetry. The other functionals' values are single points on that structure and on its crystal's. By our own marks, a film keeps its phase if at most a twentieth of its middle layers' bonds break, as few are new, and as vectors they lie within 0.42 Å of the crystal's on average. A bond that moves by over 1.2 Å counts as broken.", "known_errors": ["We have no measured energy for this sort of ending.", "The crystals' ionisation energies in HSE06, one-shot or self-consistent, against 9 from photoemission on oxides and GaN: 7% off on average (our mark is 10%), and 3 are too large in size; the changes between them are 71% off (mark 50%), and 24 of 27 go the right way. This missed our marks.", "A search with twice the effort, from another seed, found a lower form, by over 0.02 J/m², in 3 of 34 films with an ending or moved ions that keep their phase. The largest gain was 0.09 J/m², or 8% of their mean surface energy.", "The records give the forms so found, but a film with no such start may have missed as much.", "In PBEsol, Quantum ESPRESSO's energies for each area differ from VASP's by 1.1% on average, in 82 of our bare films.", "On average over the 319 of our bare ZrO2 films that had both, one-shot HSE06 differs from self-consistent HSE06 by 0.2% in the energy for each area, +0.05 eV (+0.6%) in the ionisation energy and +0.12 eV (+2.4%) in the gap."], "thickness_at_the_crystal's_density_nm": 1.46, "r²SCAN+rVV10_phase": "Of the 78 bonds that its middle has as cut, it has broken 0, and it has made 0 new. As vectors they lie 0.05 Å from the crystal's. The coordination there is 6.7. So it keeps its phase.", "energies": {"about": "The film's energy over that of its crystal and the gases, for the area of its two faces, so it's their mean. The cell takes up 8 HF and gives off 4 H2O, as free molecules at 0 K.", "surface_energy_J_per_m2": {"r²SCAN+rVV10": -0.253, "r²SCAN": -0.429, "PBEsol": -0.344, "LDA": -0.318, "one-shot HSE06": -0.407}, "the_compound's_usual_phase": "monoclinic (P2₁/c)", "the_film's_energy_over_that_phase's_crystal_and_the_gases_meV_per_cation": {"r²SCAN+rVV10": -76.1, "r²SCAN": -129.1, "PBEsol": -103.5, "LDA": -95.6, "one-shot HSE06": -122.5}, "coverage": "5.19 × (O replaced by 2 F) per nm²", "energy_of_the_change_from_the_bare_film_eV": {"for": "each (O replaced by 2 F)", "r²SCAN+rVV10": -2.363, "r²SCAN": -2.311, "PBEsol": -2.065, "LDA": -2.263, "one-shot HSE06": -2.141, "methods_agree_on_the_sign": "yes"}}, "r²SCAN+rVV10_stress": {"about": "The film's stress beyond its crystal's, as the mean of its two faces. It's positive where a face would shrink, and x is along the cell's first axis.", "surface_stress_N_per_m": {"xx": -0.05, "yy": -0.54, "xy": 0.09}}, "levels_eV": {"the_top's_vacuum_over_the_bottom's": {"r²SCAN+rVV10": 0.0, "r²SCAN": 0.0, "PBEsol": 0.0, "LDA": 0.0}, "about_the_edges": "Against the vacuum beside each face. The film's own edges are its last filled and first empty levels, wherever in the film they lie. The crystal's edges are those of the bulk, placed by the mean potential at the middle layers' cations, so they leave out surface states and confinement.", "the_film's_own_edges": {"r²SCAN+rVV10": {"top": {"ionisation_energy": 9.7, "electron_affinity": 5.33}, "bottom": {"ionisation_energy": 9.7, "electron_affinity": 5.33}, "gap": 4.37}, "one-shot HSE06": {"top": {"ionisation_energy": 10.43, "electron_affinity": 4.89}, "bottom": {"ionisation_energy": 10.43, "electron_affinity": 4.89}, "gap": 5.55}}, "the_crystal's_edges": {"r²SCAN+rVV10": {"top": {"ionisation_energy": 9.66, "electron_affinity": 5.51}, "bottom": {"ionisation_energy": 9.66, "electron_affinity": 5.51}, "gap": 4.15}, "one-shot HSE06": {"top": {"ionisation_energy": 10.39, "electron_affinity": 5.08}, "bottom": {"ionisation_energy": 10.39, "electron_affinity": 5.08}, "gap": 5.31}}, "change_in_the_crystal's_ionisation_energy_from_the_bare_film_as_the_faces'_mean": {"r²SCAN+rVV10": 3.58, "one-shot HSE06": 3.58, "methods_agree_on_the_sign": "yes"}}, "r²SCAN+rVV10_structure": {"about": "Coordinations are Hoppe's effective ones, with their weighted bond lengths. An anion's charge is Bader's, with its hydrogens'. A face's anions are those down to 1.2 Å under its outer layer of cations.", "space_group_within_0.05_A": "P-1", "its_cut_leaves_two_like_faces": true, "the_crystal": {"coordination": 6.7, "bond_A": 2.143, "bader_charge_e": 2.67, "anions": ["4 O on 3 cations at 2.10 Å, -1.31 e", "4 O on 4 cations at 2.21 Å, -1.36 e"]}, "layers_of_cations_from_the_top": {"coordination": [5.5, 6.8, 6.8, 6.7, 6.7, 6.8, 6.8, 5.5], "bond_A": [2.059, 2.134, 2.146, 2.145, 2.145, 2.146, 2.134, 2.059], "bader_charge_e": [2.71, 2.7, 2.68, 2.67, 2.67, 2.68, 2.7, 2.71]}, "spacings_between_them_A": [1.579, 2.072, 1.552, 2.096, 1.552, 2.072, 1.58], "their_changes_from_the_crystal's_percent": [3.9, -2.3, 2.1, -1.1, 2.1, -2.3, 3.9], "each_face's_anions_and_any_foreign_ones_inside": {"top": ["2 F on 1 cation at 1.89 Å, -0.66 e", "1 F on 2 cations at 2.15 Å, -0.77 e", "1 F on 3 cations at 2.25 Å, -0.78 e", "3 O on 3 cations at 2.09 Å, -1.30 e"], "bottom": ["2 F on 1 cation at 1.89 Å, -0.66 e", "1 F on 2 cations at 2.15 Å, -0.77 e", "1 F on 3 cations at 2.25 Å, -0.78 e", "3 O on 3 cations at 2.09 Å, -1.30 e"]}, "cell_A": [[5.291, 0.0, 0.0], [-0.814, 7.283, 0.0], [0.0, 0.0, 30.2]], "fractional_positions": {"F": "0.1422 0.7935 0.7680; 0.1589 0.2316 0.7671; 0.3951 0.5192 0.7174; 0.5484 0.8986 0.7134; 0.4973 0.9032 0.2867; 0.6508 0.2828 0.2827; 0.8869 0.5706 0.2330; 0.9014 0.0084 0.2320", "O": "0.9106 0.5261 0.7088; 0.0522 0.0071 0.6902; 0.7246 0.2325 0.6737; 0.2654 0.3385 0.6486; 0.4052 0.7343 0.6450; 0.8997 0.7304 0.6429; 0.4747 0.0323 0.5974; 0.9752 0.0454 0.5958; 0.6350 0.4245 0.5933; 0.1465 0.5265 0.5700; 0.8254 0.7589 0.5502; 0.3391 0.8565 0.5279; 0.9879 0.2425 0.5248; 0.4887 0.2520 0.5231; 0.5574 0.5497 0.4770; 0.0581 0.5592 0.4753; 0.7071 0.9451 0.4721; 0.2208 0.0428 0.4499; 0.8997 0.2752 0.4301; 0.4111 0.3773 0.4068; 0.0711 0.7563 0.4043; 0.5715 0.7695 0.4026; 0.1466 0.0715 0.3572; 0.6410 0.0675 0.3550; 0.7807 0.4634 0.3515; 0.3214 0.5694 0.3264; 0.9938 0.7949 0.3098; 0.1352 0.2756 0.2912", "Zr": "0.0754 0.2836 0.7077; 0.1641 0.7599 0.7063; 0.6306 0.4974 0.6586; 0.7089 0.9681 0.6508; 0.1725 0.7966 0.5896; 0.2602 0.2723 0.5826; 0.7072 0.0128 0.5378; 0.7938 0.4879 0.5317; 0.2522 0.3139 0.4684; 0.3390 0.7888 0.4623; 0.7860 0.5294 0.4175; 0.8738 0.0051 0.4104; 0.3373 0.8338 0.3493; 0.4153 0.3045 0.3415; 0.8816 0.0419 0.2937; 0.9706 0.5184 0.2924"}}, "run_times": ["a crystal's r²SCAN+rVV10 relaxation in VASP, with steps from PET-MAD (12 atoms): 274 s on 16 vCPUs (AMD EPYC).", "a search of the faces with the learned potential PET-MAD, 5 runs (48 to 52 atoms): 105 to 339 s each on 16 vCPUs (AMD EPYC, Intel Xeon).", "a film's r²SCAN+rVV10 relaxation in VASP, with steps from PET-MAD, 4 runs (48 to 52 atoms): 593 to 878 s each on 16 vCPUs (AMD EPYC, Intel Xeon).", "relaxations with the learned potential PET-MAD, 2 runs (48 to 52 atoms): 30 to 31 s each on 8 vCPUs (AMD EPYC).", "a film's single points in VASP, in r²SCAN+rVV10, r²SCAN, PBEsol and the LDA, with Bader's charges by critic2, 2 runs (48 to 52 atoms): 945 to 1,426 s each on 16 vCPUs (AMD EPYC).", "a film's one-shot HSE06 single point in VASP, after one in r²SCAN+rVV10, 2 runs (48 to 52 atoms): 578 to 1,328 s each on 16 vCPUs (AMD EPYC, Intel Xeon).", "a crystal's single points in VASP, in r²SCAN+rVV10, r²SCAN, PBEsol and the LDA, with Bader's charges by critic2 (12 atoms): 163 s on 8 vCPUs (Intel Xeon).", "a crystal's one-shot HSE06 single point in VASP, after one in r²SCAN+rVV10, 2 runs (12 atoms): 160 to 197 s each on 8 vCPUs (AMD EPYC, Intel Xeon).", "a crystal's single points in VASP, in r²SCAN+rVV10, r²SCAN, PBEsol and the LDA, with Bader's charges by critic2 (12 atoms): 179 s on 16 vCPUs (AMD EPYC).", "a film's HSE06 single point in VASP, after one in r²SCAN+rVV10 (48 atoms): 4,874 s on 32 vCPUs (AMD EPYC).", "a crystal's HSE06 single point in VASP, after one in r²SCAN+rVV10 (12 atoms): 1,028 s on 32 vCPUs (AMD EPYC).", "a molecule's r²SCAN+rVV10 relaxation in VASP, and its single points in the other functionals, 2 runs (2 to 3 atoms): 457 to 496 s each on 16 vCPUs (AMD EPYC)."]}